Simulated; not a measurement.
{"formula": "La2Pt3InGe4", "space_group": "P-4m2", "property": "relaxed structure and formation energy", "method": {"name": "r²SCAN", "program": "our DFT code", "known_error": "On alloys and other crystals with few anions or none in our tests, it missed measured formation enthalpies by 0.05 eV per atom and volumes by 1.5% on average. Its competing phases and elements may have used any of our builds. Put on one zero, their energies agreed within 0.13 meV per atom in nine of ten, but about one magnetic run in fifty ended in another state."}, "notes": ["A learned potential took the relaxation's first steps, and DFT finished it. No distortion of lower symmetry was looked for, except any that an order of spins or orbitals brings, so the crystal may be unstable against one.", "The values with spin–orbit coupling rest on a further run, with no atom moved. All the others leave it out. In our tests on six compounds, our DFT code and VASP differed by 0.01 eV per atom on average in the coupling's effect on the formation energy.", "The hull is built from a list of measured and predicted phases of these elements, in the same method. Most of those were relaxed by a learned potential and then loosely by DFT, which in a few left the potential's cell as it was.", "In our tests the cohesive energies of 22 transition metals missed by 0.4 eV per atom on average, and a compound carries its elements' errors in proportion.", "The states at the Fermi level are averaged over about 0.1 eV.", "A label such as Pt1 counts that element's sites, in the structure's order.", "The formation energy is relative to double hcp La, fcc Pt, tetragonal In and diamond Ge.", "Our list of phases has no other structure of this formula, so none was compared."], "structure": {"cell": {"a": 4.375, "c": 10.589}, "sites": [["La", "2g", 0, 0.5, 0.2616], ["Pt", "1a", 0, 0, 0], ["Pt", "2g", 0, 0.5, 0.6174], ["In", "1b", 0.5, 0.5, 0], ["Ge", "1c", 0.5, 0.5, 0.5], ["Ge", "1d", 0, 0, 0.5], ["Ge", "2g", 0, 0.5, 0.8503]], "relaxed_in": "r²SCAN", "before_relaxation": {"source": "a calculated one from the Alexandria database", "space_group": "P-4m2", "cell": {"a": 4.392, "c": 10.701}, "sites": [["La", "2g", 0, 0.5, 0.261], ["Pt", "1a", 0, 0, 0], ["Pt", "2g", 0, 0.5, 0.6195], ["In", "1b", 0.5, 0.5, 0], ["Ge", "1c", 0.5, 0.5, 0.5], ["Ge", "1d", 0, 0, 0.5], ["Ge", "2g", 0, 0.5, 0.8505]]}}, "values": {"formation_energy_eV_per_atom": -0.926, "energy_above_hull_meV_per_atom": 32, "cohesive_energy_eV_per_atom": 5.21, "band_gap_eV": 0.0, "states_at_fermi_level_per_eV_per_atom": 0.32, "unenhanced_sommerfeld_coefficient_mJ_per_K2_per_mol_of_atoms": 0.75, "density_g_per_cm3": 10.39, "volume_Å3_per_atom": 20.27, "magnetic_order": "none", "formation_energy_with_spin_orbit_eV_per_atom": -0.914, "band_gap_with_spin_orbit_eV": 0.0, "states_at_fermi_level_with_spin_orbit_per_eV_per_atom": 0.31, "dimensions_of_bonding": 3, "is_polar": false, "nearest_neighbours_Å": {"Pt–Ge": 2.47, "In–Ge": 2.7, "La–Ge": 3.31}, "neighbours": {"La": "8 Ge (4 at 3.31 and 4 at 3.34 Å), 6 Pt (4 at 3.35 and 2 at 3.53 Å) and 2 In at 3.53 Å", "Pt1": "4 Ge at 2.70 Å, 4 In at 3.09 Å and 4 La at 3.53 Å", "Pt2": "5 Ge (1 at 2.47 and 4 at 2.52 Å) and 4 La at 3.35 Å", "In": "4 Ge at 2.70 Å, 4 Pt at 3.09 Å and 4 La at 3.53 Å", "Ge1 and Ge2": "4 Pt at 2.52 Å, 4 Ge at 3.09 Å and 4 La at 3.34 Å", "Ge3": "3 Pt (1 at 2.47 and 2 at 2.70 Å), 2 In at 2.70 Å and 4 La at 3.31 Å"}, "shortest_distances_of_other_pairs_Å": {"Pt–Pt": 3.97}, "lowest_mixture_of_other_formulas": [{"formula": "LaPtGe2", "space_group": "Cmcm", "share_of_atoms": 0.6, "formation_energy_eV_per_atom": -1.011, "structure_is_by_analogy": true}, {"formula": "LaPt2Ge2", "space_group": "P2_1/c", "share_of_atoms": 0.25, "formation_energy_eV_per_atom": -1.045, "structure_is_from": "the Materials Project"}, {"formula": "PtIn2", "space_group": "Fm-3m", "share_of_atoms": 0.15, "formation_energy_eV_per_atom": -0.608, "structure_is_from": "the Materials Project"}], "energy_above_that_mixture_meV_per_atom": 32}, "notes_on_the_results": {"notes": ["No lower state came from starting with parallel spins."]}, "run_times": {"relaxation_and_ground_state": ["The learned potential PET-MAD, first guess at the structure, which DFT may not use (10 atoms): 14 s on 4 vCPUs (Intel Xeon).", "Our DFT code, r²SCAN single point, 5 runs (10 atoms): from 9 s (192 k-points, light settings) to 29 s (192 k-points, spin-polarised, light settings) on 4 vCPUs, summing to 86 s.", "Our DFT code, r²SCAN relaxation, 2 runs (10 atoms): 9 s (196 k-points, 4 steps) and 21 s (432 k-points, 5 steps) on 16 vCPUs (Intel Xeon).", "Our DFT code, r²SCAN single point with band energies (10 atoms, 256 k-points, bands at 121 k-points): 15 s on 16 vCPUs (Intel Xeon).", "Our DFT code, r²SCAN single point with density of states (10 atoms, 147 k-points, 1,176-point k-mesh for the density of states): 19 s on 16 vCPUs (Intel Xeon).", "Our DFT code, r²SCAN+SOC single point with density of states (10 atoms, 147 k-points, 1,176-point k-mesh for the density of states): 53 s on 16 vCPUs (Intel Xeon).", "Together these used 38 vCPU-minutes."]}}